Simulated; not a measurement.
{"formula": "Ba2AuN", "space_group": "R-3m", "property": "band gap under pressure", "method": {"name": "r²SCAN+rVV10, from cells of slightly less and more volume with the shape and atoms relaxed, at 0 K", "program": "dft", "known_error": "In our tests of r²SCAN on nine mostly stiff crystals without moments, the gap's dE/d ln V was on average 1.0 eV from the measured one and its dE/dP 7 meV per GPa, though a soft crystal's error per GPa can be many times that."}, "notes": ["The slopes leave out spin–orbit coupling, which can change them."], "caution": "The crystal's structure or ground state is in some doubt; see the notes after the results.", "structure": {"cell": {"a": 4.027, "c": 23.524}, "sites": [["Ba", "6c", 0, 0, 0.23], ["Au", "3a", 0, 0, 0], ["N", "3b", 0, 0, 0.5]], "relaxed_in": "r²SCAN+rVV10", "starting_structure": "a calculated one from the Alexandria database"}, "values": {"gap_slope_with_pressure_meV_per_GPa": -32.9, "gap_slope_with_log_volume_eV": 1.4, "least_direct_gap_slope_with_log_volume_eV": 1.0, "hydrostatic_bulk_modulus_GPa": 42.7}, "ground_state": {"method": "r²SCAN+rVV10", "program": "dft", "energy_above_hull_meV_per_atom": 39, "band_gap_eV": 0.67, "band_gap_with_spin_orbit_eV": 0.63, "magnetic_order": "none"}, "notes_on_the_results": {"notes": ["With 2% less and more volume (steps of 0.02 in ln V), and the shape and atoms relaxed, the pressure changes by +0.89 and −0.82 GPa, which is a bulk modulus of 42.7 GPa. Each 1% of volume changes a by 0.39% and c by 0.22%.", "The r²SCAN+rVV10 gap changes by −25 meV when squeezed and by +31 meV when stretched, so dE/d ln V is 1.40 eV and dE/dP is −32.9 meV per GPa.", "The least direct gap changes by −17 meV when squeezed and by +23 meV when stretched, so its dE/d ln V is 1.00 eV and its dE/dP is −23.4 meV per GPa.", "The remaining notes are on the crystal's structure and ground state.", "At its size, the gap in r²SCAN+rVV10 is typically 20 to 40% too narrow, by our tests, and can be under half the real one."]}, "run_times": {"this_property": ["r²SCAN+rVV10 relaxation in a fixed cell, 5 runs (4 atoms, 392 k-points): from 9 s (1 step) to 12 s (3 steps) on 4 vCPUs (AMD EPYC), summing to 54 s.", "r²SCAN+rVV10 single point with band energies, 3 runs (4 atoms): from 7 s (242 k-points, bands at 40 k-points) to 9 s (256 k-points, bands at 48 k-points) on 4 vCPUs (AMD EPYC), summing to 24 s.", "Together these used 5.2 vCPU-minutes."]}}